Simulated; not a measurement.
{"formula": "LiMgIrCl6", "space_group": "P-31c", "property": "Mössbauer parameters", "of": {"nucleus": "193Ir"}, "method": {"name": "r²SCAN", "program": "dft", "known_error": "These runs use's own PAW data, which differ from the ground state's."}, "notes": ["Spin–orbit coupling is left out, which can move the gradients at and beside Ir. In our tests it moved some heavy elements' by next to nothing, and Bi's in Bi₂Se₃ by over half.", "The remaining notes are on the crystal's structure and ground state.", "In our tests on compounds of Rh, Ir, Pd, Pt or Au with oxygen or a halogen, the gap in r²SCAN was typically 30 to 50% narrower than HSE06's, which may itself be too wide."], "values": {"sites": {"Ir": {"isomer_shift_mm_per_s": -2.07, "quadrupole_splitting_mm_per_s": -0.08, "Vzz_1e21_V_per_m2": -0.55, "asymmetry": 0, "Vzz_axis": "along c"}}}, "structure": {"cell": {"a": 6.175, "c": 11.522}, "sites": [["Li", "2b", 0, 0, 0], ["Mg", "2c", "1/3", "2/3", 0.25], ["Ir", "2d", "2/3", "1/3", 0.25], ["Cl", "12i", 0.016, 0.3588, 0.6321]], "relaxed_in": "r²SCAN", "starting_structure": "a calculated one from the Alexandria database"}, "ground_state": {"method": "r²SCAN", "program": "dft", "energy_above_hull_meV_per_atom": 31, "magnetic_order": "none"}, "notes_on_the_results": {"notes": ["The parameters are for atoms at rest. Velocities are for the γ ray of 73 keV. The splitting has the sign of eQVzz, for the ground level's tabulated quadrupole moment Q of +751 mb (Stone, IAEA, INDC(NDS)-0833, 2021).", "By Löwdin's projections in the DFT code, Ir's d orbitals hold 7.65 electrons, and dxy + dx²−y² − (dxz + dyz)/2 − dz² is +0.01, with z along the axis of Vzz. These counts move charge from anions to cations, so they compare only between sites with like neighbours, and to about 0.03 electron. A positive imbalance makes Vzz more positive, but uneven p orbitals, which aren't counted, often outweigh it.", "The isomer shift is against Ir metal, from the density at the nucleus by a straight line that is fitted to the measured shifts of 7 sites. So few sites make the known error itself unsure, and five of them are complex ions, which we calculated in salts of our own choice."]}, "run_times": {"this_property": ["r²SCAN single point with electric field gradients (18 atoms, 144 k-points): 38 s on 4 vCPUs (Intel Xeon).", "r²SCAN single point (18 atoms, 144 k-points): 20 s on 4 vCPUs (Intel Xeon).", "Together these used 3.9 vCPU-minutes."]}}